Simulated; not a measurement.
{"formula": "Pd6AuAl", "space_group": "P4/mmm", "property": "Bader charges", "method": {"name": "r²SCAN, with Bader's analysis of the density", "program": "our DFT code", "known_error": "In our tests on over 100 crystals, our DFT code's and VASP's mean charges of an element differed by 0.01 e in the median, and by about 0.3 e at most, in perchlorates, where our DFT code's match a calculation with all the electrons."}, "notes": ["Sites are numbered by element in the order of the structure's list, and are given only where an element's atoms differ by 0.05 e or more.", "A Bader charge is not an oxidation state: in a salt it's usually smaller, and in an alloy it also counts how the atoms share the space.", "Our own script averages the atoms' charges, and gives any maximum of the density on a bond between two like atoms of a non-metal or metalloid to those atoms.", "Electrons between the atoms, as in an electride, count as an atom's unless the density has a maximum there.", "The values leave out spin–orbit coupling."], "values": {"mean_charges_e": {"Pd": -0.28, "Au": -0.18, "Al": 1.83}, "charges_of_unlike_sites_e": {"Pd1": 0.0, "Pd2": -0.38, "Pd3": -0.32}, "mean_basin_volumes_Å3": {"Pd": 16.0, "Au": 17.4, "Al": 6.8}}, "structure": {"cell": {"a": 3.96, "c": 7.659}, "sites": [["Pd", "1a", 0, 0, 0], ["Pd", "1b", 0, 0, 0.5], ["Pd", "4i", 0, 0.5, 0.2618], ["Au", "1c", 0.5, 0.5, 0], ["Al", "1d", 0.5, 0.5, 0.5]], "relaxed_in": "r²SCAN", "starting_structure": "a calculated one from the Alexandria database"}, "ground_state": {"method": "r²SCAN", "program": "our DFT code", "energy_above_hull_meV_per_atom": 28, "magnetic_order": "none"}, "run_times": {"this_property": ["Our DFT code, r²SCAN single point with Bader charges (8 atoms, 810 k-points): 25 s on 4 vCPUs (AMD EPYC)."]}}